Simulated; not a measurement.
{"formula": "Ba6PuO8", "space_group": "Fm-3m", "property": "relaxed structure and formation energy", "method": {"name": "r²SCAN+U (U = 1 eV on Pu)", "program": "dft", "known_error": "On 18 oxides and halides of Np and Pu in our tests, each left out of the fit of its elements' energies, it missed measured formation enthalpies by 0.04 eV per atom on average, but, partly against estimated enthalpies, it put some halides 0.05 to 0.27 too low."}, "notes": ["A learned potential took the relaxation's first steps, and DFT finished it. No distortion of lower symmetry was looked for, except any that an order of spins or orbitals brings, so the crystal may be unstable against one.", "The values with spin–orbit coupling rest on a further run, with no atom moved and the spins started along c. All the others leave it out.", "The hull is built from a list of measured and predicted phases of these elements, in the same method. Most of those were relaxed by a learned potential and then loosely by DFT, which in a few left the potential's cell as it was.", "The energies of the metals with a U, and of O₂, F₂ and Cl₂, each have a shift that is fitted to measured formation enthalpies.", "The density takes Pu's mass number as 244.", "A label such as O1 counts that element's sites, in the structure's order.", "The formation energy is relative to bcc Ba, Pu's fitted energy and O₂'s fitted energy.", "Our list of phases has no other structure of this formula, so none was compared.", "The moments on plutonium are the spins alone, without the orbital moment, which opposes the spin and is usually as large or larger. The real moments on plutonium, and their order, may be quite different, or they may vanish.", "Plutonium has no stable isotope, so this crystal is radioactive.", "The formation energy isn't corrected for spin–orbit coupling.", "In our tests on NpO₂ and PuO₂, the gap in r²SCAN+U was 0.9 to 1.4 eV too narrow (against the measured gaps in McCleskey et al., J. Appl. Phys. 113, 013515, 2013).", "With spin–orbit coupling a gap in r²SCAN+U is usually too narrow, so it needn't be nearer the real one than the gap without.", "r²SCAN+U can choose the wrong magnetic order, or give one to a crystal that really has none."], "caution": "Some of these results are doubtful; see the notes after them.", "structure": {"cell": {"a": 10.903}, "sites": [["Ba", "24d", 0, 0.25, 0.25], ["Pu", "4a", 0, 0, 0], ["O", "8c", 0.25, 0.25, 0.25], ["O", "24e", 0.2081, 0, 0]], "relaxed_in": "r²SCAN+U (U = 1 eV on Pu)", "before_relaxation": {"source": "a calculated one from the Alexandria database", "space_group": "Fm-3m", "cell": {"a": 11.008}, "sites": [["Ba", "24d", 0, 0.25, 0.25], ["Pu", "4a", 0, 0, 0], ["O", "8c", 0.25, 0.25, 0.25], ["O", "24e", 0.2063, 0, 0]]}}, "values": {"formation_energy_eV_per_atom": -2.997, "energy_above_hull_meV_per_atom": 20, "band_gap_eV": 1.74, "gap_is_direct": false, "least_direct_gap_eV": 1.93, "density_g_per_cm3": 6.13, "volume_Å3_per_atom": 21.6, "magnetic_order": "ferromagnetic", "kind_of_order_is_decided_in_this_method": false, "net_moment_μB_per_formula_unit": 4.0, "band_gap_with_spin_orbit_eV": 1.54, "dimensions_of_bonding": 3, "is_polar": false, "nearest_neighbours_Å": {"Pu–O": 2.27, "Ba–O": 2.73}, "neighbours": {"Ba": "6 O (2 at 2.73 and 4 at 2.76 Å) [BaO₆ octahedron, angles 71 to 109°]", "Pu": "6 O at 2.27 Å [PuO₆ octahedron]", "O1": "6 Ba at 2.73 Å", "O2": "1 Pu at 2.27 Å and 4 Ba at 2.76 Å"}, "shortest_distances_of_other_pairs_Å": {"Ba–Ba": 3.85, "Ba–Pu": 3.85}, "lowest_mixture_of_other_formulas": [{"formula": "BaO", "space_group": "Fm-3m", "share_of_atoms": 0.6, "formation_energy_eV_per_atom": -2.833, "structure_is_from": "the Materials Project"}, {"formula": "Ba3Pu2O7", "space_group": "Cmcm", "share_of_atoms": 0.4, "formation_energy_eV_per_atom": -3.294, "structure_is_by_analogy": true}], "energy_above_that_mixture_meV_per_atom": 20}, "notes_on_the_results": {"notes": ["Through its 6 O, Ba shares edges with 8 Ba and 2 Pu, and corners with 6 Ba (Ba–O–Ba 161 to 180°). Through its 6 O, Pu shares edges with 12 Ba.", "The relaxed crystal is itself among the listed phases, one from Alexandria.", "The magnetic order is undecided, since the lowest states are too close to rank with confidence. The spins lie 7.7 Å or more apart and hardly couple, so they would be paramagnetic at all but the lowest temperatures.", "The gap depends on the order: in r²SCAN+U and on the same k-points, another state, with opposed spins and no net moment, has a gap that is 0.07 eV wider.", "Occupations of the f shells' natural orbitals, out of 1 for each spin, with U = 1 eV on Pu: Pu, majority 0.99 × 4, 0.16 × 2, 0.13 and minority 0.11 × 3, 0.04 × 3, 0.00. These 5f orbitals are found without spin–orbit coupling, which would mix them, so the real states are combinations of them.", "The electrons with a U may settle in several states, and this is the lowest that a search found in this cell. The orbitals with a U have less symmetry than the starting structure, and the atoms were free to follow.", "The band gap is indirect, from Γ to L. Both edges of the gap belong to the majority spin. The least direct gap within one spin lies at L."]}, "run_times": {"relaxation_and_ground_state": ["The learned potential PET-OMat, first guess at the structure, which DFT may not use (15 atoms): 11 s on 4 vCPUs (AMD EPYC).", "r²SCAN+U single point, 6 runs (15 atoms, spin-polarised): from 18 s (16 k-points, light settings) to 40 s (32 k-points, light settings) on 4 vCPUs (Intel Xeon), summing to 3.0 min.", "r²SCAN+U single point, 2 runs (30 atoms, 16 k-points, spin-polarised, light settings): 11 to 62 s each on 16 vCPUs.", "r²SCAN+U search for the lowest filling of the orbitals, 2 runs (15 atoms, 2×2×2 k-mesh, spin-polarised, light settings): 19 s to 2.9 min each on 4 vCPUs (Intel Xeon).", "r²SCAN+U relaxation (15 atoms, 3×3×3 k-mesh, spin-polarised, 5 steps): 2.2 min on 4 vCPUs (Intel Xeon).", "r²SCAN+U relaxation, 4 runs (spin-polarised): from 20 s (15 atoms, 128 k-points, 2 steps) to 56 s (15 atoms, 3×3×3 k-mesh, 4 steps) on 16 vCPUs, summing to 2.9 min.", "r²SCAN+U single point with band energies, 2 runs (15 atoms, 128 k-points, spin-polarised): 43 s (bands at 41 k-points) and 44 s (bands at 39 k-points) on 16 vCPUs (Intel Xeon).", "r²SCAN+U single point with band energies (15 atoms, 3×3×3 k-mesh, bands at 14 k-points, spin-polarised): 47 s on 4 vCPUs (Intel Xeon).", "r²SCAN+U+SOC single point with band energies, 2 runs (15 atoms, 3×3×3 k-mesh): 3.1 min (bands at 14 k-points) and 12 min (with a search for the band edges over many further k-points) on 16 vCPUs (Intel Xeon).", "Together these used 6.1 vCPU-hours."]}}